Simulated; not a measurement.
{"formula": "Sc4TiAl3", "space_group": "P4/mmm", "property": "magnetic ground state among collinear orders", "method": {"name": "r²SCAN", "program": "dft", "known_error": "On metals with no moment on V to Ni or in an f shell in our tests, it told rightly whether a magnet has a net moment or is an antiferromagnet in 4 of 7, gave moments to 7 of 18 that have no magnetic order, and made weak magnets' moments several times too large. Its competing phases and elements may have used any of our builds. Put on one zero, their energies agreed within 0.13 meV per atom in nine of ten, but about one magnetic run in fifty ended in another state."}, "notes": ["The moments are spins alone, and a site's is that within a sphere whose radius is about 0.4 of its atom's shortest bond.", "A label such as Al1 counts that element's sites, in the structure's order.", "The polarisation is averaged over about 0.1 eV.", "r²SCAN can give a metal moments that are too large, or that the real one lacks, and can choose the wrong order."], "caution": "Some of these results are doubtful; see the notes after them.", "values": {"magnetic_order": "ferromagnetic", "kind_of_order_is_decided_in_this_method": true, "net_moment_μB_per_formula_unit": 3.6, "magnetisation_T": 0.26, "site_moments_μB": {"Sc": 0.22, "Ti": 1.76, "Al1": -0.05, "Al2": -0.08}, "spin_polarisation_at_fermi_level_percent": 8, "list_of_orders": [{"order": "parallel spins", "energy_meV_per_magnetic_atom": 0}, {"order": "spins opposed in none of the Ti–Ti pairs at 4.82 Å and all at 6.84 Å", "energy_meV_per_magnetic_atom": 13.8}, {"order": "spins opposed in 1/4 of the Ti–Ti pairs at 4.82 Å and none at 6.84 Å", "energy_meV_per_magnetic_atom": 27}, {"order": "spins opposed in half of the Ti–Ti pairs at 4.82 Å and all at 6.84 Å", "energy_meV_per_magnetic_atom": 44}, {"order": "spins opposed in all of the Ti–Ti pairs at 4.82 Å and none at 6.84 Å", "energy_meV_per_magnetic_atom": 52}]}, "structure": {"cell": {"a": 4.816, "c": 6.843}, "sites": [["Sc", "4i", 0, 0.5, 0.2529], ["Ti", "1a", 0, 0, 0], ["Al", "1b", 0, 0, 0.5], ["Al", "1c", 0.5, 0.5, 0], ["Al", "1d", 0.5, 0.5, 0.5]], "relaxed_in": "r²SCAN", "starting_structure": "a calculated one from the Alexandria database"}, "ground_state": {"method": "r²SCAN", "program": "dft", "energy_above_hull_meV_per_atom": 9}, "notes_on_the_results": {"notes": ["By their coarse meshes of k-points, the list's energies can be several meV off.", "This is the lowest state found from eight collinear starts. The list's distances and energies, per Ti, are from rougher runs with fewer k-points, on the structure relaxed from parallel spins. With the full k-points, and relaxed only where that promised a gain, the best other state lies 5.9 meV per Ti higher. The list leaves out further states, from +55 up."]}}